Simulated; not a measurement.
{"series": "dissociative adsorption, as the reaction changes (crystal: Si; face: (001)-2×1; cover of the other sites: none; at neighbouring atoms of two dimers in one row (bare Ge and bare Ge))", "what_changes": "the reaction", "about": "These values are gathered from the members' own records, and the series may have further members that aren't given here. A pair of members is compared in the methods that have both. The methods disagree on it if two put it in opposite orders, each by more than any stated margin, and it's otherwise too close to tell if one is within that margin. Signs are counted likewise. A percentage is null where the mean size is within the margin. Agreement between methods doesn't show that they're right.", "quantities": [{"quantity": "the barrier from the lowest earlier minimum on the surface to the saddle, in eV", "methods_and_checks": ["Plane-wave PAW DFT on slabs in the DFT code, with no zero-point terms. A learned potential proposed the structures, r²SCAN+rVV10 converged them, and any other method is a single point on those. This sort of step missed our check against measurements. Against 3 measured activation energies of hydrides' and HCl's sticking on Si(001) and Ge(001), with zero-point terms added and the lowest of our mechanisms for each, r²SCAN+rVV10 was off by 0.33 eV on average (98% of their mean size), and too low in each. On the same structures the error was 0.26 eV (77%) in HSE06-D3(BJ), 0.21 eV (62%) in rev-vdW-DF2, 0.19 eV (57%) in RPBE. An apparent activation energy of sticking is only a rough measure of the saddle's energy from the gas. RPBE has no dispersion term, so can put a state that dispersion binds, as it does a large adsorbed molecule, far too high. The methods' agreement is therefore also counted without it."], "members": [{"member": "AsH₂C(CH₃)₃(g) → AsHC(CH₃)₃* + H*", "note": "Its own record lists a doubt.", "r²SCAN+rVV10": 0.48, "HSE06-D3(BJ)": 0.62, "rev-vdW-DF2": 0.5, "RPBE": 0.49}, {"member": "AsH₃(g) → AsH₂* + H*", "note": "Its own record lists a doubt.", "r²SCAN+rVV10": 0.42, "HSE06-D3(BJ)": 0.53, "rev-vdW-DF2": 0.45, "RPBE": 0.49}, {"member": "BH₃(g) → BH₂* + H*", "note": "Its own record lists a doubt. In its lowest product a fragment is also bonded to a further atom of the surface, and other members may have missed such a form.", "r²SCAN+rVV10": 1.05, "HSE06-D3(BJ)": 1.06, "rev-vdW-DF2": 1.01, "RPBE": 1.06}, {"member": "GeH₄(g) → GeH₃* + H*", "note": "Its own record lists a doubt.", "r²SCAN+rVV10": 0.55, "HSE06-D3(BJ)": 0.64, "rev-vdW-DF2": 0.56, "RPBE": 0.56}, {"member": "Ge₂H₆(g) → Ge₂H₅* + H*", "note": "Its own record lists a doubt.", "r²SCAN+rVV10": 0.34, "HSE06-D3(BJ)": 0.49, "rev-vdW-DF2": 0.42, "RPBE": 0.45}, {"member": "H₂O(g) → OH* + H*", "note": "Its own record lists a doubt.", "r²SCAN+rVV10": 1.06, "HSE06-D3(BJ)": 1.22, "rev-vdW-DF2": 1.02, "RPBE": 1.08}, {"member": "NH₃(g) → NH₂* + H*", "note": "Its own record lists a doubt.", "r²SCAN+rVV10": 1.64, "HSE06-D3(BJ)": 1.78, "rev-vdW-DF2": 1.6, "RPBE": 1.65}, {"member": "PH₃(g) → PH₂* + H*", "note": "Its own record lists a doubt.", "r²SCAN+rVV10": 0.84, "HSE06-D3(BJ)": 0.97, "rev-vdW-DF2": 0.86, "RPBE": 0.9}, {"member": "SbH₃(g) → SbH₂* + H*", "note": "No path was found."}, {"member": "SiHCl₃(g) → SiCl₃* + H*", "note": "Its own record lists a doubt.", "r²SCAN+rVV10": 0.45, "HSE06-D3(BJ)": 0.56, "rev-vdW-DF2": 0.46, "RPBE": 0.43}, {"member": "SiH₂Cl₂(g) → SiHCl₂* + H*", "note": "Its own record lists a doubt.", "r²SCAN+rVV10": 0.43, "HSE06-D3(BJ)": 0.52, "rev-vdW-DF2": 0.49, "RPBE": 0.51}, {"member": "SiH₃CH₃(g) → SiH₂CH₃* + H*", "note": "Its own record lists a doubt.", "r²SCAN+rVV10": 0.58, "HSE06-D3(BJ)": 0.67, "rev-vdW-DF2": 0.61, "RPBE": 0.67}, {"member": "SiH₃Cl(g) → SiH₂Cl* + H*", "note": "Its own record lists a doubt.", "r²SCAN+rVV10": 0.54, "HSE06-D3(BJ)": 0.69, "rev-vdW-DF2": 0.61, "RPBE": 0.43}, {"member": "SiH₄(g) → SiH₃* + H*", "note": "Its own record lists a doubt.", "r²SCAN+rVV10": 0.55, "HSE06-D3(BJ)": 0.67, "rev-vdW-DF2": 0.59, "RPBE": 0.48}, {"member": "Si₂H₆(g) → Si₂H₅* + H*", "note": "Its own record lists a doubt.", "r²SCAN+rVV10": 0.54, "HSE06-D3(BJ)": 0.64, "rev-vdW-DF2": 0.55, "RPBE": 0.59}, {"member": "Si₃H₈(g) → SiH(SiH₃)₂* + H*", "note": "Its own record lists a doubt.", "r²SCAN+rVV10": 0.54, "HSE06-D3(BJ)": 0.61, "rev-vdW-DF2": 0.52, "RPBE": 0.56}, {"member": "SnH₄(g) → SnH₃* + H*", "note": "Its own record lists a doubt.", "r²SCAN+rVV10": 0.33, "HSE06-D3(BJ)": 0.42, "rev-vdW-DF2": 0.35, "RPBE": 0.23}], "agreement": {"margin": 0.03, "all methods but RPBE": {"on_each_member's_sign": {"agree": 16, "disagree": 0}, "on_each_pair's_order": {"agree": 93, "disagree": 0, "too_close_to_tell": 27}}, "all methods": {"on_each_member's_sign": {"agree": 16, "disagree": 0}, "on_each_pair's_order": {"agree": 82, "disagree": 9, "too_close_to_tell": 29}}, "HSE06-D3(BJ) against r²SCAN+rVV10": {"on_each_member's_sign": {"agree": 16, "disagree": 0}, "on_each_pair's_order": {"agree": 96, "disagree": 0, "too_close_to_tell": 24}, "mean_difference": 0.109, "mean_absolute_difference_as_percent_of_the_mean_size": 16.9, "mean_absolute_difference_in_changes_between_members_as_percent_of_their_mean_size": 12.2}, "rev-vdW-DF2 against r²SCAN+rVV10": {"on_each_member's_sign": {"agree": 16, "disagree": 0}, "on_each_pair's_order": {"agree": 97, "disagree": 0, "too_close_to_tell": 23}, "mean_difference": 0.0163, "mean_absolute_difference_as_percent_of_the_mean_size": 5.2, "mean_absolute_difference_in_changes_between_members_as_percent_of_their_mean_size": 12.6}, "RPBE against r²SCAN+rVV10": {"on_each_member's_sign": {"agree": 16, "disagree": 0}, "on_each_pair's_order": {"agree": 90, "disagree": 3, "too_close_to_tell": 27}, "mean_difference": 0.015, "mean_absolute_difference_as_percent_of_the_mean_size": 8.1, "mean_absolute_difference_in_changes_between_members_as_percent_of_their_mean_size": 21.6}}}, {"quantity": "the largest rise on the whole way from the reactants to the products, any desorption included, in eV", "methods_and_checks": ["Plane-wave PAW DFT on slabs in the DFT code, with no zero-point terms. A learned potential proposed the structures, r²SCAN+rVV10 converged them, and any other method is a single point on those. This sort of step missed our check against measurements. Against 3 measured activation energies of hydrides' and HCl's sticking on Si(001) and Ge(001), with zero-point terms added and the lowest of our mechanisms for each, r²SCAN+rVV10 was off by 0.33 eV on average (98% of their mean size), and too low in each. On the same structures the error was 0.26 eV (77%) in HSE06-D3(BJ), 0.21 eV (62%) in rev-vdW-DF2, 0.19 eV (57%) in RPBE. An apparent activation energy of sticking is only a rough measure of the saddle's energy from the gas. RPBE has no dispersion term, so can put a state that dispersion binds, as it does a large adsorbed molecule, far too high. The methods' agreement is therefore also counted without it."], "members": [{"member": "AsH₂C(CH₃)₃(g) → AsHC(CH₃)₃* + H*", "note": "Its own record lists a doubt.", "r²SCAN+rVV10": 0.48, "HSE06-D3(BJ)": 0.62, "rev-vdW-DF2": 0.5, "RPBE": 0.49}, {"member": "AsH₃(g) → AsH₂* + H*", "note": "Its own record lists a doubt.", "r²SCAN+rVV10": 0.42, "HSE06-D3(BJ)": 0.53, "rev-vdW-DF2": 0.45, "RPBE": 0.49}, {"member": "BH₃(g) → BH₂* + H*", "note": "Its own record lists a doubt. In its lowest product a fragment is also bonded to a further atom of the surface, and other members may have missed such a form.", "r²SCAN+rVV10": 1.05, "HSE06-D3(BJ)": 1.06, "rev-vdW-DF2": 1.01, "RPBE": 1.06}, {"member": "GeH₄(g) → GeH₃* + H*", "note": "Its own record lists a doubt.", "r²SCAN+rVV10": 0.55, "HSE06-D3(BJ)": 0.64, "rev-vdW-DF2": 0.56, "RPBE": 0.64}, {"member": "Ge₂H₆(g) → Ge₂H₅* + H*", "note": "Its own record lists a doubt.", "r²SCAN+rVV10": 0.34, "HSE06-D3(BJ)": 0.49, "rev-vdW-DF2": 0.42, "RPBE": 0.45}, {"member": "H₂O(g) → OH* + H*", "note": "Its own record lists a doubt.", "r²SCAN+rVV10": 1.06, "HSE06-D3(BJ)": 1.22, "rev-vdW-DF2": 1.02, "RPBE": 1.08}, {"member": "NH₃(g) → NH₂* + H*", "note": "Its own record lists a doubt.", "r²SCAN+rVV10": 1.64, "HSE06-D3(BJ)": 1.78, "rev-vdW-DF2": 1.6, "RPBE": 1.65}, {"member": "PH₃(g) → PH₂* + H*", "note": "Its own record lists a doubt.", "r²SCAN+rVV10": 0.84, "HSE06-D3(BJ)": 0.97, "rev-vdW-DF2": 0.86, "RPBE": 0.9}, {"member": "SbH₃(g) → SbH₂* + H*", "note": "No path was found."}, {"member": "SiHCl₃(g) → SiCl₃* + H*", "note": "Its own record lists a doubt.", "r²SCAN+rVV10": 0.45, "HSE06-D3(BJ)": 0.56, "rev-vdW-DF2": 0.46, "RPBE": 0.77}, {"member": "SiH₂Cl₂(g) → SiHCl₂* + H*", "note": "Its own record lists a doubt.", "r²SCAN+rVV10": 0.43, "HSE06-D3(BJ)": 0.52, "rev-vdW-DF2": 0.49, "RPBE": 0.7}, {"member": "SiH₃CH₃(g) → SiH₂CH₃* + H*", "note": "Its own record lists a doubt.", "r²SCAN+rVV10": 0.58, "HSE06-D3(BJ)": 0.67, "rev-vdW-DF2": 0.61, "RPBE": 0.73}, {"member": "SiH₃Cl(g) → SiH₂Cl* + H*", "note": "Its own record lists a doubt.", "r²SCAN+rVV10": 0.54, "HSE06-D3(BJ)": 0.69, "rev-vdW-DF2": 0.61, "RPBE": 0.63}, {"member": "SiH₄(g) → SiH₃* + H*", "note": "Its own record lists a doubt.", "r²SCAN+rVV10": 0.55, "HSE06-D3(BJ)": 0.67, "rev-vdW-DF2": 0.59, "RPBE": 0.67}, {"member": "Si₂H₆(g) → Si₂H₅* + H*", "note": "Its own record lists a doubt.", "r²SCAN+rVV10": 0.54, "HSE06-D3(BJ)": 0.64, "rev-vdW-DF2": 0.55, "RPBE": 0.75}, {"member": "Si₃H₈(g) → SiH(SiH₃)₂* + H*", "note": "Its own record lists a doubt.", "r²SCAN+rVV10": 0.54, "HSE06-D3(BJ)": 0.61, "rev-vdW-DF2": 0.52, "RPBE": 0.79}, {"member": "SnH₄(g) → SnH₃* + H*", "note": "Its own record lists a doubt.", "r²SCAN+rVV10": 0.33, "HSE06-D3(BJ)": 0.42, "rev-vdW-DF2": 0.35, "RPBE": 0.23}], "agreement": {"margin": 0.03, "all methods but RPBE": {"on_each_member's_sign": {"agree": 16, "disagree": 0}, "on_each_pair's_order": {"agree": 93, "disagree": 0, "too_close_to_tell": 27}}, "all methods": {"on_each_member's_sign": {"agree": 16, "disagree": 0}, "on_each_pair's_order": {"agree": 81, "disagree": 14, "too_close_to_tell": 25}}, "HSE06-D3(BJ) against r²SCAN+rVV10": {"on_each_member's_sign": {"agree": 16, "disagree": 0}, "on_each_pair's_order": {"agree": 96, "disagree": 0, "too_close_to_tell": 24}, "mean_difference": 0.109, "mean_absolute_difference_as_percent_of_the_mean_size": 16.9, "mean_absolute_difference_in_changes_between_members_as_percent_of_their_mean_size": 12.2}, "rev-vdW-DF2 against r²SCAN+rVV10": {"on_each_member's_sign": {"agree": 16, "disagree": 0}, "on_each_pair's_order": {"agree": 97, "disagree": 0, "too_close_to_tell": 23}, "mean_difference": 0.0163, "mean_absolute_difference_as_percent_of_the_mean_size": 5.2, "mean_absolute_difference_in_changes_between_members_as_percent_of_their_mean_size": 12.6}, "RPBE against r²SCAN+rVV10": {"on_each_member's_sign": {"agree": 16, "disagree": 0}, "on_each_pair's_order": {"agree": 88, "disagree": 8, "too_close_to_tell": 24}, "mean_difference": 0.106, "mean_absolute_difference_as_percent_of_the_mean_size": 18.3, "mean_absolute_difference_in_changes_between_members_as_percent_of_their_mean_size": 37.8}}}, {"quantity": "the saddle's energy from the gas, in eV", "methods_and_checks": ["Plane-wave PAW DFT on slabs in the DFT code, with no zero-point terms. A learned potential proposed the structures, r²SCAN+rVV10 converged them, and any other method is a single point on those. This sort of step missed our check against measurements. Against 3 measured activation energies of hydrides' and HCl's sticking on Si(001) and Ge(001), with zero-point terms added and the lowest of our mechanisms for each, r²SCAN+rVV10 was off by 0.33 eV on average (98% of their mean size), and too low in each. On the same structures the error was 0.26 eV (77%) in HSE06-D3(BJ), 0.21 eV (62%) in rev-vdW-DF2, 0.19 eV (57%) in RPBE. An apparent activation energy of sticking is only a rough measure of the saddle's energy from the gas. RPBE has no dispersion term, so can put a state that dispersion binds, as it does a large adsorbed molecule, far too high. The methods' agreement is therefore also counted without it."], "members": [{"member": "AsH₂C(CH₃)₃(g) → AsHC(CH₃)₃* + H*", "note": "Its own record lists a doubt.", "r²SCAN+rVV10": -0.85, "HSE06-D3(BJ)": -0.96, "rev-vdW-DF2": -0.65, "RPBE": 0.09}, {"member": "AsH₃(g) → AsH₂* + H*", "note": "Its own record lists a doubt.", "r²SCAN+rVV10": -0.43, "HSE06-D3(BJ)": -0.52, "rev-vdW-DF2": -0.25, "RPBE": 0.21}, {"member": "BH₃(g) → BH₂* + H*", "note": "Its own record lists a doubt. In its lowest product a fragment is also bonded to a further atom of the surface, and other members may have missed such a form.", "r²SCAN+rVV10": -0.82, "HSE06-D3(BJ)": -0.78, "rev-vdW-DF2": -0.62, "RPBE": -0.25}, {"member": "GeH₄(g) → GeH₃* + H*", "note": "Its own record lists a doubt.", "r²SCAN+rVV10": 0.17, "HSE06-D3(BJ)": 0.16, "rev-vdW-DF2": 0.22, "RPBE": 0.64}, {"member": "Ge₂H₆(g) → Ge₂H₅* + H*", "note": "Its own record lists a doubt.", "r²SCAN+rVV10": -0.36, "HSE06-D3(BJ)": -0.4, "rev-vdW-DF2": -0.26, "RPBE": 0.46}, {"member": "H₂O(g) → OH* + H*", "note": "Its own record lists a doubt.", "r²SCAN+rVV10": 0.11, "HSE06-D3(BJ)": 0.34, "rev-vdW-DF2": 0.24, "RPBE": 0.64}, {"member": "NH₃(g) → NH₂* + H*", "note": "Its own record lists a doubt.", "r²SCAN+rVV10": -0.05, "HSE06-D3(BJ)": 0.11, "rev-vdW-DF2": 0.12, "RPBE": 0.55}, {"member": "PH₃(g) → PH₂* + H*", "note": "Its own record lists a doubt.", "r²SCAN+rVV10": -0.44, "HSE06-D3(BJ)": -0.45, "rev-vdW-DF2": -0.25, "RPBE": 0.21}, {"member": "SbH₃(g) → SbH₂* + H*", "note": "No path was found."}, {"member": "SiHCl₃(g) → SiCl₃* + H*", "note": "Its own record lists a doubt.", "r²SCAN+rVV10": 0.01, "HSE06-D3(BJ)": -0.09, "rev-vdW-DF2": 0.04, "RPBE": 0.77}, {"member": "SiH₂Cl₂(g) → SiHCl₂* + H*", "note": "Its own record lists a doubt.", "r²SCAN+rVV10": -0.01, "HSE06-D3(BJ)": -0.08, "rev-vdW-DF2": 0.05, "RPBE": 0.7}, {"member": "SiH₃CH₃(g) → SiH₂CH₃* + H*", "note": "Its own record lists a doubt.", "r²SCAN+rVV10": 0.08, "HSE06-D3(BJ)": 0.06, "rev-vdW-DF2": 0.17, "RPBE": 0.73}, {"member": "SiH₃Cl(g) → SiH₂Cl* + H*", "note": "Its own record lists a doubt.", "r²SCAN+rVV10": 0.07, "HSE06-D3(BJ)": 0.03, "rev-vdW-DF2": 0.14, "RPBE": 0.63}, {"member": "SiH₄(g) → SiH₃* + H*", "note": "Its own record lists a doubt.", "r²SCAN+rVV10": 0.18, "HSE06-D3(BJ)": 0.18, "rev-vdW-DF2": 0.26, "RPBE": 0.67}, {"member": "Si₂H₆(g) → Si₂H₅* + H*", "note": "Its own record lists a doubt.", "r²SCAN+rVV10": -0.08, "HSE06-D3(BJ)": -0.17, "rev-vdW-DF2": -0.02, "RPBE": 0.75}, {"member": "Si₃H₈(g) → SiH(SiH₃)₂* + H*", "note": "Its own record lists a doubt.", "r²SCAN+rVV10": -0.17, "HSE06-D3(BJ)": -0.36, "rev-vdW-DF2": -0.15, "RPBE": 0.79}, {"member": "SnH₄(g) → SnH₃* + H*", "note": "Its own record lists a doubt.", "r²SCAN+rVV10": -0.4, "HSE06-D3(BJ)": -0.46, "rev-vdW-DF2": -0.3, "RPBE": 0.18}], "agreement": {"margin": 0.03, "all methods but RPBE": {"on_each_member's_sign": {"agree": 11, "disagree": 3, "too_close_to_tell": 2}, "on_each_pair's_order": {"agree": 103, "disagree": 8, "too_close_to_tell": 9}}, "all methods": {"on_each_member's_sign": {"agree": 5, "disagree": 10, "too_close_to_tell": 1}, "on_each_pair's_order": {"agree": 73, "disagree": 34, "too_close_to_tell": 13}}, "HSE06-D3(BJ) against r²SCAN+rVV10": {"on_each_member's_sign": {"agree": 12, "disagree": 1, "too_close_to_tell": 3}, "on_each_pair's_order": {"agree": 105, "disagree": 6, "too_close_to_tell": 9}, "mean_difference": -0.025, "mean_absolute_difference_as_percent_of_the_mean_size": 29.8, "mean_absolute_difference_in_changes_between_members_as_percent_of_their_mean_size": 29.5}, "rev-vdW-DF2 against r²SCAN+rVV10": {"on_each_member's_sign": {"agree": 12, "disagree": 1, "too_close_to_tell": 3}, "on_each_pair's_order": {"agree": 104, "disagree": 3, "too_close_to_tell": 13}, "mean_difference": 0.108, "mean_absolute_difference_as_percent_of_the_mean_size": 40.9, "mean_absolute_difference_in_changes_between_members_as_percent_of_their_mean_size": 19.4}, "RPBE against r²SCAN+rVV10": {"on_each_member's_sign": {"agree": 6, "disagree": 8, "too_close_to_tell": 2}, "on_each_pair's_order": {"agree": 79, "disagree": 23, "too_close_to_tell": 18}, "mean_difference": 0.672, "mean_absolute_difference_as_percent_of_the_mean_size": 254.4, "mean_absolute_difference_in_changes_between_members_as_percent_of_their_mean_size": 47.0}}}, {"quantity": "the adsorption energy, in eV", "methods_and_checks": ["Plane-wave PAW DFT on slabs in the DFT code, with no zero-point terms. A learned potential proposed the structures, r²SCAN+rVV10 converged them, and any other method is a single point on those. This sort of step missed our check against measurements. Against 3 measured activation energies of hydrides' and HCl's sticking on Si(001) and Ge(001), with zero-point terms added and the lowest of our mechanisms for each, r²SCAN+rVV10 was off by 0.33 eV on average (98% of their mean size), and too low in each. On the same structures the error was 0.26 eV (77%) in HSE06-D3(BJ), 0.21 eV (62%) in rev-vdW-DF2, 0.19 eV (57%) in RPBE. An apparent activation energy of sticking is only a rough measure of the saddle's energy from the gas. RPBE has no dispersion term, so can put a state that dispersion binds, as it does a large adsorbed molecule, far too high. The methods' agreement is therefore also counted without it."], "members": [{"member": "AsH₂C(CH₃)₃(g) → AsHC(CH₃)₃* + H*", "note": "Its own record lists a doubt.", "r²SCAN+rVV10": -1.33, "HSE06-D3(BJ)": -1.58, "rev-vdW-DF2": -1.15, "RPBE": -0.39}, {"member": "AsH₃(g) → AsH₂* + H*", "note": "Its own record lists a doubt.", "r²SCAN+rVV10": -0.86, "HSE06-D3(BJ)": -1.04, "rev-vdW-DF2": -0.71, "RPBE": -0.28}, {"member": "BH₃(g) → BH₂* + H*", "note": "Its own record lists a doubt. In its lowest product a fragment is also bonded to a further atom of the surface, and other members may have missed such a form.", "r²SCAN+rVV10": -1.87, "HSE06-D3(BJ)": -1.84, "rev-vdW-DF2": -1.63, "RPBE": -1.31}, {"member": "GeH₄(g) → GeH₃* + H*", "note": "Its own record lists a doubt.", "r²SCAN+rVV10": -0.38, "HSE06-D3(BJ)": -0.49, "rev-vdW-DF2": -0.35, "RPBE": 0.07}, {"member": "Ge₂H₆(g) → Ge₂H₅* + H*", "note": "Its own record lists a doubt.", "r²SCAN+rVV10": -0.7, "HSE06-D3(BJ)": -0.89, "rev-vdW-DF2": -0.67, "RPBE": 0.01}, {"member": "H₂O(g) → OH* + H*", "note": "Its own record lists a doubt.", "r²SCAN+rVV10": -0.95, "HSE06-D3(BJ)": -0.88, "rev-vdW-DF2": -0.78, "RPBE": -0.43}, {"member": "NH₃(g) → NH₂* + H*", "note": "Its own record lists a doubt.", "r²SCAN+rVV10": -1.68, "HSE06-D3(BJ)": -1.67, "rev-vdW-DF2": -1.49, "RPBE": -1.09}, {"member": "PH₃(g) → PH₂* + H*", "note": "Its own record lists a doubt.", "r²SCAN+rVV10": -1.29, "HSE06-D3(BJ)": -1.41, "rev-vdW-DF2": -1.12, "RPBE": -0.68}, {"member": "SiHCl₃(g) → SiCl₃* + H*", "note": "Its own record lists a doubt.", "r²SCAN+rVV10": -0.43, "HSE06-D3(BJ)": -0.65, "rev-vdW-DF2": -0.43, "RPBE": 0.34}, {"member": "SiH₂Cl₂(g) → SiHCl₂* + H*", "note": "Its own record lists a doubt.", "r²SCAN+rVV10": -0.45, "HSE06-D3(BJ)": -0.6, "rev-vdW-DF2": -0.44, "RPBE": 0.19}, {"member": "SiH₃CH₃(g) → SiH₂CH₃* + H*", "note": "Its own record lists a doubt.", "r²SCAN+rVV10": -0.49, "HSE06-D3(BJ)": -0.61, "rev-vdW-DF2": -0.44, "RPBE": 0.06}, {"member": "SiH₃Cl(g) → SiH₂Cl* + H*", "note": "Its own record lists a doubt.", "r²SCAN+rVV10": -0.47, "HSE06-D3(BJ)": -0.66, "rev-vdW-DF2": -0.47, "RPBE": 0.2}, {"member": "SiH₄(g) → SiH₃* + H*", "note": "Its own record lists a doubt.", "r²SCAN+rVV10": -0.36, "HSE06-D3(BJ)": -0.49, "rev-vdW-DF2": -0.32, "RPBE": 0.19}, {"member": "Si₂H₆(g) → Si₂H₅* + H*", "note": "Its own record lists a doubt.", "r²SCAN+rVV10": -0.62, "HSE06-D3(BJ)": -0.81, "rev-vdW-DF2": -0.58, "RPBE": 0.16}, {"member": "Si₃H₈(g) → SiH(SiH₃)₂* + H*", "note": "Its own record lists a doubt.", "r²SCAN+rVV10": -0.71, "HSE06-D3(BJ)": -0.96, "rev-vdW-DF2": -0.67, "RPBE": 0.22}, {"member": "SnH₄(g) → SnH₃* + H*", "note": "Its own record lists a doubt.", "r²SCAN+rVV10": -0.73, "HSE06-D3(BJ)": -0.88, "rev-vdW-DF2": -0.65, "RPBE": -0.05}], "agreement": {"margin": 0.03, "all methods but RPBE": {"on_each_member's_sign": {"agree": 16, "disagree": 0}, "on_each_pair's_order": {"agree": 105, "disagree": 3, "too_close_to_tell": 12}}, "all methods": {"on_each_member's_sign": {"agree": 7, "disagree": 8, "too_close_to_tell": 1}, "on_each_pair's_order": {"agree": 87, "disagree": 18, "too_close_to_tell": 15}}, "HSE06-D3(BJ) against r²SCAN+rVV10": {"on_each_member's_sign": {"agree": 16, "disagree": 0}, "on_each_pair's_order": {"agree": 106, "disagree": 3, "too_close_to_tell": 11}, "mean_difference": -0.134, "mean_absolute_difference_as_percent_of_the_mean_size": 17.7, "mean_absolute_difference_in_changes_between_members_as_percent_of_their_mean_size": 20.3}, "rev-vdW-DF2 against r²SCAN+rVV10": {"on_each_member's_sign": {"agree": 16, "disagree": 0}, "on_each_pair's_order": {"agree": 110, "disagree": 0, "too_close_to_tell": 10}, "mean_difference": 0.0887, "mean_absolute_difference_as_percent_of_the_mean_size": 10.7, "mean_absolute_difference_in_changes_between_members_as_percent_of_their_mean_size": 17.4}, "RPBE against r²SCAN+rVV10": {"on_each_member's_sign": {"agree": 7, "disagree": 8, "too_close_to_tell": 1}, "on_each_pair's_order": {"agree": 94, "disagree": 11, "too_close_to_tell": 15}, "mean_difference": 0.658, "mean_absolute_difference_as_percent_of_the_mean_size": 79.1, "mean_absolute_difference_in_changes_between_members_as_percent_of_their_mean_size": 30.4}}}, {"quantity": "the reaction energy, in eV", "methods_and_checks": ["Plane-wave PAW DFT on slabs in the DFT code, with no zero-point terms. A learned potential proposed the structures, r²SCAN+rVV10 converged them, and any other method is a single point on those. This sort of step missed our check against measurements. Against 3 measured activation energies of hydrides' and HCl's sticking on Si(001) and Ge(001), with zero-point terms added and the lowest of our mechanisms for each, r²SCAN+rVV10 was off by 0.33 eV on average (98% of their mean size), and too low in each. On the same structures the error was 0.26 eV (77%) in HSE06-D3(BJ), 0.21 eV (62%) in rev-vdW-DF2, 0.19 eV (57%) in RPBE. An apparent activation energy of sticking is only a rough measure of the saddle's energy from the gas. RPBE has no dispersion term, so can put a state that dispersion binds, as it does a large adsorbed molecule, far too high. The methods' agreement is therefore also counted without it."], "members": [{"member": "AsH₂C(CH₃)₃(g) → AsHC(CH₃)₃* + H*", "note": "Its own record lists a doubt.", "r²SCAN+rVV10": -1.84, "HSE06-D3(BJ)": -1.94, "rev-vdW-DF2": -1.35, "RPBE": -0.55}, {"member": "AsH₃(g) → AsH₂* + H*", "note": "Its own record lists a doubt.", "r²SCAN+rVV10": -1.74, "HSE06-D3(BJ)": -1.78, "rev-vdW-DF2": -1.25, "RPBE": -0.83}, {"member": "BH₃(g) → BH₂* + H*", "note": "Its own record lists a doubt. In its lowest product a fragment is also bonded to a further atom of the surface, and other members may have missed such a form.", "r²SCAN+rVV10": -2.1, "HSE06-D3(BJ)": -1.94, "rev-vdW-DF2": -1.68, "RPBE": -1.31}, {"member": "GeH₄(g) → GeH₃* + H*", "note": "Its own record lists a doubt.", "r²SCAN+rVV10": -1.66, "HSE06-D3(BJ)": -1.68, "rev-vdW-DF2": -1.17, "RPBE": -0.78}, {"member": "Ge₂H₆(g) → Ge₂H₅* + H*", "note": "Its own record lists a doubt. In rev-vdW-DF2 and RPBE another of its products lies lower.", "r²SCAN+rVV10": -2.02, "HSE06-D3(BJ)": -2.12, "rev-vdW-DF2": -1.54, "RPBE": -0.81}, {"member": "H₂O(g) → OH* + H*", "note": "Its own record lists a doubt.", "r²SCAN+rVV10": -1.18, "HSE06-D3(BJ)": -0.98, "rev-vdW-DF2": -0.67, "RPBE": -0.38}, {"member": "NH₃(g) → NH₂* + H*", "note": "Its own record lists a doubt.", "r²SCAN+rVV10": -0.98, "HSE06-D3(BJ)": -0.85, "rev-vdW-DF2": -0.48, "RPBE": -0.15}, {"member": "PH₃(g) → PH₂* + H*", "note": "Its own record lists a doubt.", "r²SCAN+rVV10": -1.53, "HSE06-D3(BJ)": -1.54, "rev-vdW-DF2": -1.04, "RPBE": -0.65}, {"member": "SbH₃(g) → SbH₂* + H*", "r²SCAN+rVV10": -1.94, "HSE06-D3(BJ)": -2.01, "rev-vdW-DF2": -1.45, "RPBE": -0.99}, {"member": "SiHCl₃(g) → SiCl₃* + H*", "note": "Its own record lists a doubt.", "r²SCAN+rVV10": -1.75, "HSE06-D3(BJ)": -1.88, "rev-vdW-DF2": -1.29, "RPBE": -0.55}, {"member": "SiH₂Cl₂(g) → SiHCl₂* + H*", "note": "Its own record lists a doubt.", "r²SCAN+rVV10": -1.68, "HSE06-D3(BJ)": -1.77, "rev-vdW-DF2": -1.2, "RPBE": -0.56}, {"member": "SiH₃CH₃(g) → SiH₂CH₃* + H*", "note": "Its own record lists a doubt.", "r²SCAN+rVV10": -1.65, "HSE06-D3(BJ)": -1.69, "rev-vdW-DF2": -1.15, "RPBE": -0.6}, {"member": "SiH₃Cl(g) → SiH₂Cl* + H*", "note": "Its own record lists a doubt.", "r²SCAN+rVV10": -1.65, "HSE06-D3(BJ)": -1.71, "rev-vdW-DF2": -1.16, "RPBE": -0.6}, {"member": "SiH₄(g) → SiH₃* + H*", "note": "Its own record lists a doubt.", "r²SCAN+rVV10": -1.52, "HSE06-D3(BJ)": -1.54, "rev-vdW-DF2": -1.03, "RPBE": -0.67}, {"member": "Si₂H₆(g) → Si₂H₅* + H*", "note": "Its own record lists a doubt.", "r²SCAN+rVV10": -1.79, "HSE06-D3(BJ)": -1.9, "rev-vdW-DF2": -1.29, "RPBE": -0.58}, {"member": "Si₃H₈(g) → SiH(SiH₃)₂* + H*", "note": "Its own record lists a doubt. In RPBE another of its products lies lower.", "r²SCAN+rVV10": -2.09, "HSE06-D3(BJ)": -2.34, "rev-vdW-DF2": -1.6, "RPBE": -0.52}, {"member": "SnH₄(g) → SnH₃* + H*", "note": "Its own record lists a doubt.", "r²SCAN+rVV10": -1.9, "HSE06-D3(BJ)": -1.95, "rev-vdW-DF2": -1.4, "RPBE": -0.96}], "agreement": {"margin": 0.03, "all methods but RPBE": {"on_each_member's_sign": {"agree": 17, "disagree": 0}, "on_each_pair's_order": {"agree": 120, "disagree": 3, "too_close_to_tell": 13}}, "all methods": {"on_each_member's_sign": {"agree": 17, "disagree": 0}, "on_each_pair's_order": {"agree": 74, "disagree": 41, "too_close_to_tell": 21}}, "HSE06-D3(BJ) against r²SCAN+rVV10": {"on_each_member's_sign": {"agree": 17, "disagree": 0}, "on_each_pair's_order": {"agree": 120, "disagree": 2, "too_close_to_tell": 14}, "mean_difference": -0.0353, "mean_absolute_difference_as_percent_of_the_mean_size": 5.4, "mean_absolute_difference_in_changes_between_members_as_percent_of_their_mean_size": 36.5}, "rev-vdW-DF2 against r²SCAN+rVV10": {"on_each_member's_sign": {"agree": 17, "disagree": 0}, "on_each_pair's_order": {"agree": 126, "disagree": 0, "too_close_to_tell": 10}, "mean_difference": 0.486, "mean_absolute_difference_as_percent_of_the_mean_size": 28.5, "mean_absolute_difference_in_changes_between_members_as_percent_of_their_mean_size": 5.7}, "RPBE against r²SCAN+rVV10": {"on_each_member's_sign": {"agree": 17, "disagree": 0}, "on_each_pair's_order": {"agree": 80, "disagree": 34, "too_close_to_tell": 22}, "mean_difference": 1.03, "mean_absolute_difference_as_percent_of_the_mean_size": 60.4, "mean_absolute_difference_in_changes_between_members_as_percent_of_their_mean_size": 72.4}}}]}